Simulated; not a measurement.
{"formula": "LiBr", "space_group": "Fm-3m", "property": "relaxed structure and ground state", "method": {"name": "r²SCANh", "program": "dft", "in_general": "The crystal is relaxed with density functional theory in a plane-wave PAW code, using r²SCANh, a hybrid of r²SCAN with a tenth of exact exchange, with spin. DFT starts from a learned potential's guess (PET-MAD or PET-OMat) where that lies near the starting structure, and from the starting structure too where the guess goes far. A few collinear magnetic orders are tried wherever a moment survives, and the relaxation keeps the starting symmetry unless such an order lowers it. All this is at 0 K, for perfectly ordered crystals, without zero-point energy, spin–orbit coupling, a Hubbard U or long-range dispersion forces. Here r²SCAN relaxes each crystal first and searches its magnetic orders. r²SCANh then relaxes it again on a coarser k-mesh, and its energy is corrected to the usual mesh by the change that r²SCAN shows between the two. That leaves an error of about 2 meV per atom in an insulator, and up to 20 in a metal. Where both functionals give a crystal no moments and a gap of over 0.15 eV, and r²SCAN shows that the coarser mesh displaces its structure, that is corrected in the same way."}, "values": {"volume_Å3_per_atom": 20.58, "density_g_per_cm3": 3.5, "formation_energy_eV_per_atom": -1.769, "band_gap_eV": 6.49, "least_direct_gap_eV": 6.49, "magnetic_order": "none"}, "structure": {"cell": {"a": 5.481}, "sites": [["Li", "4a", 0, 0, 0], ["Br", "4b", 0.5, 0.5, 0.5]], "relaxed_in": "r²SCANh", "starting_structure": "a measured one from the Crystallography Open Database", "before_relaxation": {"space_group": "Fm-3m", "cell": {"a": 5.501}, "sites": [["Li", "4a", 0, 0, 0], ["Br", "4b", 0.5, 0.5, 0.5]]}}, "measured": ["Measured at an unlisted temperature: a = 5.501 Å (Wyckoff, Crystal Structures, volume 1, 1963; COD 9008664). The relaxed volume is 1.1% smaller."], "notes_on_the_results": {"notes": ["Relaxed LiBr: space group Fm-3m, 2 atoms in the primitive cell, 20.58 Å³ per atom, 3.50 g/cm³", "Neighbours: Li has 6 Br at 2.74 Å [LiBr₆ octahedron]. Br has 6 Li at 2.74 Å. The shortest Li–Li distance is 3.88 Å.", "Formation energy: −1.769 eV per atom, from bcc Li (space group Im-3m) and solid Br₂ (space group Cmce).", "Magnetism: no moments.", "r²SCAN had relaxed the crystal to 20.58 Å³ per atom.", "Band gap (r²SCANh): 6.49 eV, direct, at Γ. The valence bands are as high at a point near k = (0.13, 0.13, 0), to within 0.01 eV. On this structure r²SCAN's gap is 5.87 eV, and direct. Here k is in the reciprocal axes of the conventional cell."]}, "run_times": {"this_calculation": ["r²SCAN single point, 4 runs (2 atoms): from 1 s (6×6×6 k-mesh, spin-polarised) to 1 s (4×4×4 k-mesh) on 4 vCPUs (Intel Xeon), summing to 4 s.", "r²SCAN relaxation (2 atoms, 6×6×6 k-mesh, 3 steps): 2 s on 4 vCPUs (Intel Xeon 6975P-C).", "r²SCANh relaxation (2 atoms, 4×4×4 k-mesh, 2 steps): 12 s on 16 vCPUs (Intel Xeon).", "r²SCAN single point with band energies, 2 runs (2 atoms, 6×6×6 k-mesh): 1 s (bands at 69 k-points) and 1 s (bands at 9 k-points) on 4 vCPUs (Intel Xeon 6975P-C).", "r²SCANh single point with band energies (2 atoms, 5×5×5 k-mesh, bands at 1 k-point): 3 s on 16 vCPUs (Intel Xeon).", "Together these used 4.5 vCPU-minutes."]}}